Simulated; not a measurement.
{"formula": "Rb3Ce2AcS6", "space_group": "C2/m", "property": "refractive index and optical absorption", "method": {"name": "r²SCAN+rVV10 by independent particles, moved to HSE06's gap, without excitons, local fields, phonons or spin–orbit coupling", "program": "dft", "known_error": "We have no test on magnets, and in our tests on 54 other crystals with direct gaps over 1.2 eV, it missed the refractive index measured below the gap by 3% on average."}, "notes": ["Spin–orbit coupling, which is left out, splits a partly filled f shell, and may change the gap and this spectrum markedly.", "The onsets share the error of HSE06's gap. We have no test on such magnets, and in our tests on 44 magnetic insulators of 3d metals HSE06 missed the measured gap by 0.7 eV on average.", "Coordinates of k are in the reciprocal axes of the conventional cell.", "The remaining notes are on the crystal's structure and ground state.", "r²SCAN leaves the 4f electron of trivalent Ce at the Fermi level, which can make an insulator a metal. A partly filled 4f shell has several states in r²SCAN, and a calculation can end in one that is up to 0.1 eV per atom above the lowest.", "r²SCAN+rVV10 can choose the wrong magnetic order, or give one to a crystal that really has none."], "caution": "Some of these results are doubtful; see the notes after them.", "values": {"refractive_index_at_long_wavelengths": 1.97, "electronic_permittivity": 3.87, "refractive_index_at_589_nm": 2.02, "refractive_index_at_589_nm_by_polarisation": {"perpendicular to the ab plane": 1.95, "along b": 2.05, "along a": 2.05}, "birefringence_at_long_wavelengths": 0.083, "birefringence_at_589_nm": 0.095, "abbe_number": 26, "onset_of_direct_absorption_at_1_per_μm_eV": 3.21, "onset_above_band_gap_eV": 0.04, "onset_of_direct_absorption_at_10_per_μm_eV": 5.41, "direct_absorption_at_589_nm_per_μm": 0, "efficiency_of_an_ideal_solar_cell_0.5_μm_thick_by_direct_absorption_percent": 2.0}, "structure": {"cell": {"a": 7.461, "b": 12.923, "c": 8.005, "beta": 108.12}, "sites": [["Rb", "2a", 0, 0, 0], ["Rb", "4g", 0, 0.3342, 0], ["Ce", "4h", 0, 0.1668, 0.5], ["Ac", "2d", 0, 0.5, 0.5], ["S", "4i", 0.2237, 0, 0.7016], ["S", "8j", 0.2391, 0.3282, 0.7017]], "relaxed_in": "r²SCAN+rVV10", "starting_structure": "a calculated one from the Alexandria database"}, "ground_state": {"method": "r²SCAN+rVV10", "program": "dft", "energy_above_hull_meV_per_atom": 4, "magnetic_order": "antiferromagnetic", "kind_of_order_is_decided_in_this_method": false}, "notes_on_the_results": {"notes": ["Every transition is moved up by 2.17 eV, which makes the least direct gap 3.17 eV, as in HSE06. That is also its band gap.", "The transition across r²SCAN+rVV10's least direct gap, at the zone-boundary point k = (0, 1, 0), is weak: its Kane energy 2|p|²/m is 0.01 eV, as a mean over polarisations. The first transition at that point whose mean Kane energy is 1 eV or more lies 2.21 eV higher.", "Some polarisation reaches 1 per μm at 3.21 eV, and at 3.84 eV all of them do, a spread of 0.63 eV. The first polarisation lies along a and the last perpendicular to the ab plane, 88° apart. In between, the strongest absorption falls back to 0.63 per μm, at 3.39 eV.", "Up to 10 eV, the mean ε₂, smoothed by 0.1 eV, has peaks of 4.7 at 6.5 eV and 6.7 at 8.8 eV.", "Sunlight (AM1.5G) offers 1.1 mA/cm² above the band gap of 3.17 eV, of which a film 500 nm thick on a mirror, with no reflection at its front, absorbs 0.7. With only the radiative loss of a perfect absorber with that gap, a film's efficiency would be 2.0%. That is as uncertain as the absorption near the edge.", "The shift exceeds the gap that it corrects, so the strength of the absorption near the edge is uncertain. Where that absorption is strong, the index is uncertain too, even at long wavelengths. In a magnet one shift for all transitions is crude, and those within an ion's own shell, which colour many such crystals, are missing. r²SCAN+rVV10 misplaces the f levels of Ce, so the transitions from or to them are unreliable.", "The remaining notes are on the crystal's structure and ground state.", "The magnetic order is undecided, since the lowest states are too close to rank with confidence.", "The gap depends on the order: in r²SCAN+rVV10 and on the same k-points, another state, with a net moment of 2.0 μB per formula unit, has a gap that is 0.11 eV narrower.", "Beside the open 4f shell of trivalent Ce, the gap in r²SCAN+rVV10 usually opens at the 4f levels, and one of this size was typically a third of HSE06's in our tests."]}, "run_times": {"this_property": ["HSE06 single point with band energies (12 atoms, 3×3×3 k-mesh, bands at 6 k-points, spin-polarised): 3.4 min on 32 vCPUs (Intel Xeon).", "r²SCAN+rVV10 single point with independent-particle optics, 2 runs (12 atoms, 5×5×5 k-mesh, spin-polarised): 63 s (1 k-point for the optics, 56 empty bands) and 15 min (101 empty bands, k·p interpolation between the k-points) on 16 vCPUs.", "Together these used 6.1 vCPU-hours."]}}